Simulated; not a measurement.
{"formula": "Zr6Fe2Au", "space_group": "Immm", "property": "electric field gradients and quadrupole couplings", "method": {"name": "r²SCAN", "program": "dft", "known_error": "These runs use the DFT code's usual PAW data, as the ground state did."}, "notes": ["The gradients are for atoms at rest. Vzz is the tensor's principal value of largest size. A coupling is the size of eQVzz/h, for the isotope's tabulated quadrupole moment Q (Stone, IAEA, INDC(NDS)-0833, 2021). A site's number counts its element's sites in the structure's order.", "Spin–orbit coupling is left out, which can move the gradients at and beside Au. In our tests it moved some heavy elements' by next to nothing, and Bi's in Bi₂Se₃ by over half.", "The gradients are those of the magnetic state, whose order, uneven filling of the orbitals or slight distortion can give a site a gradient or an asymmetry that the structure's symmetry forbids. Where it makes a site's atoms differ, the largest is given. An NQR line leaves out the hyperfine field of that order, which would split it.", "The remaining notes are on the crystal's structure and ground state.", "r²SCAN puts the magnetic metals Cr, Fe and Co too low in energy beside many of their compounds, so one that has been made can seem unstable, most of all where that element is among its competing phases.", "r²SCAN can give a metal moments that are too large, or that the real one lacks, and can choose the wrong order."], "caution": "The crystal's structure or ground state is in some doubt; see the notes after the results.", "values": {"sites": {"Zr1": {"Vzz_1e21_V_per_m2": 8.87, "asymmetry": 0.58, "isotope": "91Zr", "quadrupole_coupling_size_MHz": 37.7, "highest_NQR_line_MHz": 10.7}, "Zr2": {"Vzz_1e21_V_per_m2": -2.89, "asymmetry": 0.04, "isotope": "91Zr", "quadrupole_coupling_size_MHz": 12.3, "highest_NQR_line_MHz": 3.69}, "Zr3": {"Vzz_1e21_V_per_m2": -9.79, "asymmetry": 0.04, "isotope": "91Zr", "quadrupole_coupling_size_MHz": 41.7, "highest_NQR_line_MHz": 12.5}, "Fe1": {"Vzz_1e21_V_per_m2": -1.68, "asymmetry": 0.51}, "Fe2": {"Vzz_1e21_V_per_m2": 5.13, "asymmetry": 0.4}, "Au1": {"Vzz_1e21_V_per_m2": -5.23, "asymmetry": 0.53, "Vzz_axis": "along b", "isotope": "197Au", "quadrupole_coupling_size_MHz": 69.2, "highest_NQR_line_MHz": 36.2}, "Au2": {"Vzz_1e21_V_per_m2": -21.5, "asymmetry": 0.25, "Vzz_axis": "along b (towards a neighbouring Fe)", "isotope": "197Au", "quadrupole_coupling_size_MHz": 284, "highest_NQR_line_MHz": 144}}}, "structure": {"cell": {"a": 8.438, "b": 8.669, "c": 9.777}, "sites": [["Zr", "8l", 0, 0.3005, 0.2358], ["Zr", "8m", 0.1928, 0, 0.1706], ["Zr", "8n", 0.2948, 0.3097, 0], ["Fe", "4g", 0, 0.1659, 0], ["Fe", "4i", 0, 0, 0.3763], ["Au", "2b", 0, 0.5, 0.5], ["Au", "2d", 0.5, 0, 0.5]], "relaxed_in": "r²SCAN", "starting_structure": "a calculated one from the Alexandria database"}, "ground_state": {"method": "r²SCAN", "program": "dft", "energy_above_hull_meV_per_atom": 122, "magnetic_order": "antiferromagnetic"}, "notes_on_the_results": {"notes": ["By Löwdin's projections in the DFT code, Au1's d orbitals hold 9.47 electrons, and dxy + dx²−y² − (dxz + dyz)/2 − dz² is 0.00, with z along the axis of Vzz; Au2's d orbitals hold 9.51 electrons, and dxy + dx²−y² − (dxz + dyz)/2 − dz² is +0.04, with z along the axis of Vzz. These counts move charge from anions to cations, so they compare only between sites with like neighbours, and to about 0.03 electron. A positive imbalance makes Vzz more positive, but uneven p orbitals, which aren't counted, often outweigh it.", "The gradient at Au1 and Au2 is less sure than the known error says. Those of linear gold(I) were 11 to 38% too small, and those of square-planar gold(III) up to 1.9 mm/s off, most of all where the measured one is near zero.", "At Zr1, Zr2, Zr3, Fe1 and Fe2, a coarser mesh of k-points may change the gradient by up to a quarter, or by 0.04 × 10²¹ V/m² where it is small.", "The remaining notes are on the crystal's structure and ground state.", "In its magnetic order, a distortion shifts atoms by up to 0.02 Å, which is averaged out in the structure that is given."]}, "run_times": {"this_property": ["r²SCAN single point with electric field gradients (36 atoms, 147 k-points, spin-polarised): 11 min on 16 vCPUs (Intel Xeon).", "r²SCAN single point with electric field gradients on a coarser k-mesh as a check (36 atoms, 96 k-points, spin-polarised): 7.9 min on 16 vCPUs (Intel Xeon).", "r²SCAN single point (36 atoms, 128 k-points, spin-polarised): 11 min on 16 vCPUs (Intel Xeon).", "Together these used 8.2 vCPU-hours."]}}